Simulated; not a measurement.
{"material": "amorphous Ge₆Sb₆Te₈₈", "nominal_atomic_percent": {"Ge": 6.0, "Sb": 6.0, "Te": 88.0}, "how_its_cells_were_made": "A learned potential (a NEP) cooled 6 melts of about 100 atoms (starting temperature 1200 K) at 0.7 K/ps, under 0.3 GPa, and another, PET-MAD, annealed them. VASP, in r²SCAN+rVV10 without spin, then relaxed each glass's atoms and volume at 0 K. The melts were cooled under a load, which was chosen to bring six trial glasses near their measured densities. So fast a quench leaves more disorder than a real glass has, and the composition may really crystallise or unmix.", "cell": "Number 3 of 6. One cell's values scatter about the glass's.", "atoms_in_the_cell": {"Ge": 6, "Sb": 6, "Te": 88}, "structure": {"method": "A learned potential's quench, last relaxed in r²SCAN+rVV10 by our DFT code.", "cubic_cell_side_angstrom": 15.316, "positions_angstrom": {"Ge": [[10.84, 14.87, 13.94], [3.69, 12.43, 4.87], [6.79, 3.71, 6.76], [3.44, 14.16, 3.03], [6.23, 10.55, 12.99], [4.39, 4.7, 4.0]], "Sb": [[0.41, 10.02, 7.25], [10.32, 5.41, 14.09], [3.33, 7.4, 10.79], [4.61, 7.53, 15.26], [0.94, 14.31, 6.74], [1.76, 10.54, 14.55]], "Te": [[7.65, 4.77, 13.05], [6.1, 11.12, 0.62], [1.44, 1.52, 8.11], [7.84, 7.91, 6.97], [4.53, 4.81, 10.54], [0.35, 4.41, 10.8], [13.42, 6.37, 14.0], [11.31, 15.13, 5.8], [6.99, 10.54, 10.27], [7.1, 13.39, 12.57], [0.85, 7.48, 2.09], [3.31, 0.49, 13.33], [5.16, 0.39, 5.92], [15.07, 10.72, 12.46], [1.21, 6.2, 8.74], [4.58, 13.64, 14.64], [14.71, 13.33, 13.24], [11.47, 12.75, 8.36], [9.19, 2.82, 7.47], [11.19, 3.48, 11.48], [5.86, 6.04, 7.56], [1.41, 0.82, 0.39], [4.5, 8.87, 8.68], [9.56, 6.34, 1.31], [5.4, 15.15, 1.6], [12.42, 8.95, 0.96], [2.83, 4.26, 6.0], [1.92, 14.08, 11.31], [12.72, 6.04, 11.28], [7.86, 7.19, 4.24], [14.78, 9.94, 1.93], [2.93, 4.26, 1.86], [6.54, 3.18, 4.19], [7.78, 8.66, 0.82], [15.19, 7.01, 4.71], [7.92, 2.79, 1.06], [4.69, 2.42, 7.93], [8.28, 0.29, 8.43], [15.21, 3.77, 3.8], [1.24, 11.66, 4.71], [2.57, 4.32, 12.52], [3.79, 13.63, 7.34], [10.52, 12.28, 1.51], [9.17, 11.94, 11.31], [13.1, 13.09, 2.4], [3.66, 11.36, 12.51], [10.48, 8.69, 8.85], [12.6, 2.53, 8.61], [13.76, 1.01, 6.53], [12.53, 14.64, 10.12], [0.11, 12.89, 9.13], [8.39, 14.41, 14.97], [12.8, 9.25, 5.4], [12.64, 12.79, 5.07], [5.21, 7.19, 3.61], [10.67, 5.51, 6.06], [12.31, 10.49, 9.99], [5.54, 10.61, 5.19], [10.32, 10.13, 6.46], [8.99, 11.45, 3.59], [13.7, 2.09, 13.23], [2.45, 10.95, 8.94], [4.89, 4.66, 15.25], [15.03, 4.07, 14.61], [7.74, 1.87, 13.74], [2.07, 7.93, 6.22], [6.2, 0.99, 10.03], [1.47, 13.56, 1.35], [12.88, 4.25, 2.34], [11.84, 1.42, 0.2], [2.43, 0.91, 4.38], [10.99, 3.47, 4.16], [10.29, 0.36, 11.49], [5.73, 7.86, 12.68], [7.11, 12.14, 6.91], [8.73, 4.38, 10.45], [0.59, 1.15, 10.7], [12.92, 5.13, 7.69], [10.67, 7.86, 12.61], [12.06, 12.56, 14.01], [11.53, 7.78, 3.37], [8.96, 10.12, 13.97], [15.21, 1.04, 3.01], [9.55, 0.78, 2.05], [1.88, 7.73, 14.28], [3.78, 10.5, 1.97], [14.68, 8.3, 9.42], [8.12, 13.78, 4.89]]}}, "density": {"method": "The volume that VASP's r²SCAN+rVV10 gave after the learned potential's quench.", "known_error": "It was about 4% under the measured density in 32 chalcogenide glasses and films.", "g_per_cm3": 5.73}, "thermal_conductivity": {"method": "Calculated by the harmonic theory of Allen and Feldman, in r²SCAN+rVV10 without spin, by our plane-wave PAW DFT code. That relaxed the cell's atoms again at its volume, to 0.003 eV/Å, and found its force constants by perturbation theory, at 300 eV and Γ. They were interpolated to 4×4×4 wavevectors. The long-ranged forces of the Born charges are left out in this cell, where the filled and empty levels at that k-point, which may be a defect's, lie within 0.5 eV, and the levels there are smeared by 0.05 eV. A mode's diffusivity sums its couplings to the others by the heat flux, and we gave that sum's delta function a Gaussian's standard deviation of 0.25 meV, which is four spacings of the lower half of the modes. The modes have Bose–Einstein statistics, and the structure is frozen at every temperature. Anharmonicity, the long free paths of sound waves, any electrons' heat and a film's interfaces are left out.", "known_error": "It usually reads low, and it failed its check on changes. For about 35 chalcogenide glasses and films at room temperature, it gave a median of about 0.75 of the measured value, and 0.6 to 1.15 for eight in ten. Most bulk selenides read about 0.7, as did Ge₂Sb₂Te₅, the best-measured film, while one laboratory's films and two Te-rich glasses mostly read high. It followed the changes among bulk Ge–Ga–Se glasses, but among like tellurides it did worse than assuming none. Other temperatures are unchecked, and many such glasses soften or crystallise below 600 K.", "at_300_k_w_per_m_k": 0.132, "along_x_y_and_z_at_300_k_w_per_m_k": [0.132, 0.131, 0.134], "by_temperature_w_per_m_k": {"100 K": 0.125, "150 K": 0.129, "200 K": 0.131, "250 K": 0.132, "300 K": 0.132, "400 K": 0.133, "500 K": 0.133, "600 K": 0.133}}, "run_times": ["r²SCAN+rVV10 relaxation, perturbation theory and Allen–Feldman sums in our DFT code (100 atoms): 4,494 s on 16 vCPUs (AMD EPYC)."]}